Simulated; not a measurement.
{"material": "amorphous SiO₂/largely crystalline HfO₂ with an oxide layer of 75% V and 25% Ca", "family": "dipole layers between amorphous silica and largely crystalline hafnia", "design": {"dopant": "Ca", "codopant": "V", "share": 75}, "added_cations_1e14_per_cm2": {"Ca": 1.81, "V": 5.44}, "method": "Learned potentials made this structure. NEP89 quenched the two films, and PET-MAD relaxed them, and then, with every mass set to 25 u, melted the middle of the stack at 5000 K, held it at 3200 K for 4.5 ps, cooled it to 1400 K in 9 ps and then to 100 K, and relaxed it. r²SCAN at 500 eV (PAW, Γ point, dipole correction) then relaxed it for up to 12 steps, towards 0.12 eV/Å. Atoms tagged 0 stayed where the potentials put them, and those tagged 2 moved as one body. The undoped stacks' and crystalline oxides' values were calculated beforehand in the DFT code, with the same PAW files. A threshold shift is the vacuum step of a blank, which is the same stack with a layer of HfO₂, less this stack's.", "check_against_measurements": "This method missed its check: for six elements, differences between mean shifts were 0.32 V off, where 0.25 was allowed and predicting no change gives 0.44. That supports a large change's direction, and not its size. The other quantities are unchecked. No measured shift was compared for Ca. No measured shift was compared for V.", "limits": "There is no silicon channel, gate metal or fixed charge, and the layer was put at the interface by hand. The potentials have no explicit long-range electrostatics. PET-MAD's energies favour large dipoles more than r²SCAN's do, so it probably exaggerates differences between layers. The slab's free faces can set its gap. The melt's height is fixed by an assumed volume for each oxide, which the added thickness mostly repeats.", "note": "This is one small glass. Its step scatters from glass to glass by 0.6 to 1.2 V, depending on the layer, so only the mean of many is a prediction. A state's shares are as the DFT code divides it among the atoms, and another division would give other shares.", "zero_of_the_shifts": "The blank only adds HfO₂ to HfO₂, which should shift nothing, yet its vacuum step lies 0.26 ± 0.05 V from that of the stack with no layer, for an unknown cause. So the zero of these shifts is unsure by about that much, and those from the blank were mostly more negative than the measured ones.", "threshold_shift_of_all_cells_V": {"mean": -0.392, "standard_error": 0.072, "cells": 125, "mean_from_the_stack_with_no_layer": -0.116}, "r2SCAN": {"vacuum_step_hafnia_less_silica_eV": -1.296, "slab_gap_eV": 2.094, "highest_filled_state_shares": {"O": 0.95, "Si": 0.0, "Hf": 0.05, "V": 0.01, "Ca": 0.0}, "lowest_empty_state_shares": {"O": 0.25, "Si": 0.01, "Hf": 0.02, "V": 0.72, "Ca": 0.0}, "threshold_shift_V": -0.609, "largest_force_left_eV_per_angstrom": 0.102, "dopants": {"Ca": {"effective_coordination_number": 4.52, "oxygen_bond_angstrom": 2.355, "share_of_its_oxygens_on_Si": 0.44, "share_of_its_oxygens_on_Hf": 0.67}, "V": {"effective_coordination_number": 3.95, "oxygen_bond_angstrom": 1.726, "share_of_its_oxygens_on_Si": 0.21, "share_of_its_oxygens_on_Hf": 0.62}}, "Si_O_Si_bridges": 42, "oxygens_on_one_Si": 12, "O_O_bonds": 0}, "structure_from_the_learned_potentials": {"cell_angstrom": [10.5, 10.5, 30.0], "elements": "O O O O O Si O Si O O O O Si O Si O Si O Si O O O O Si O Si Si Si O Si O O O Si O Si Si O Si Si O O Si O O Si O Si O O O O O O O Si Si O O O O Si O O O O O O Si O O Si O Hf O O O O Hf Hf O O Hf O O Hf O O Hf O Hf O O O O O Hf O Hf O O O O O O O Hf O O O Hf Hf Hf O O Hf O Hf Hf O O O Hf Hf Hf O O O O O O Hf Hf Hf O O Hf O O O O O O Hf O O O V O O O O V O O O O O O Ca Ca O O O V V V O V", "tags": "0001011101010110011000000001011011100000001011011100110001011111101111011222212112112211212122221211222212212112211212122211112221121112111112121111111111111111111111111", "positions_angstrom": [[1.98, 3.914, 8.04], [7.871, 2.614, 8.158], [5.545, 5.747, 6.662], [2.068, 7.017, 11.007], [4.013, 0.08, 6.082], [0.254, 1.006, 14.097], [3.388, 4.779, 10.507], [2.037, 5.407, 11.089], [9.98, 6.447, 5.28], [0.012, 2.922, 11.646], [4.756, 4.007, 8.43], [10.171, 0.559, 12.624], [0.583, 4.335, 8.77], [6.398, 8.985, 10.648], [4.64, 7.752, 13.791], [0.914, 9.46, 9.02], [7.845, 2.907, 6.543], [5.527, 2.788, 14.681], [2.052, 10.458, 9.598], [8.814, 4.104, 6.022], [8.344, 1.584, 5.708], [6.611, 7.559, 8.339], [1.002, 4.284, 5.626], [5.262, 9.753, 6.698], [1.362, 9.98, 6.506], [8.335, 0.04, 6.23], [10.143, 5.045, 6.121], [10.419, 1.357, 11.239], [5.351, 8.254, 6.074], [6.742, 3.976, 11.262], [1.075, 2.441, 13.913], [2.798, 0.661, 8.334], [9.492, 1.267, 15.054], [6.819, 9.363, 12.185], [3.794, 8.505, 14.973], [9.176, 7.733, 5.919], [5.084, 4.227, 6.86], [10.095, 8.07, 7.215], [2.203, 3.553, 6.452], [0.196, 9.522, 7.571], [6.27, 3.27, 6.292], [4.989, 9.603, 8.285], [4.46, 2.156, 15.723], [9.394, 0.018, 7.485], [9.111, 1.182, 10.278], [4.815, 4.297, 9.997], [2.123, 1.965, 6.147], [3.306, 8.045, 10.952], [8.316, 8.662, 12.577], [6.045, 5.288, 10.526], [6.756, 10.362, 6.569], [8.835, 9.25, 5.301], [4.388, 7.561, 9.845], [6.079, 8.473, 13.419], [10.26, 2.956, 8.942], [2.582, 0.539, 6.734], [6.294, 7.138, 6.792], [2.968, 9.573, 10.57], [7.734, 7.048, 6.111], [7.794, 8.817, 15.651], [8.121, 3.584, 10.533], [0.61, 3.677, 12.938], [1.801, 4.71, 12.537], [3.819, 8.042, 12.454], [1.327, 1.038, 10.536], [10.331, 5.324, 7.723], [5.462, 3.011, 10.807], [0.776, 5.064, 10.159], [8.786, 2.567, 9.471], [3.818, 0.827, 14.998], [3.7, 4.014, 6.044], [5.637, 8.459, 9.305], [8.719, 6.514, 17.092], [1.831, 7.391, 23.192], [5.329, 0.708, 24.72], [0.081, 1.021, 22.893], [5.328, 3.515, 24.658], [7.967, 4.005, 15.551], [8.832, 2.141, 23.187], [6.998, 4.092, 20.716], [1.928, 10.141, 20.753], [1.829, 0.708, 24.715], [3.811, 4.009, 20.685], [9.797, 7.415, 14.521], [5.332, 8.768, 24.666], [5.332, 7.392, 23.196], [2.394, 9.979, 16.885], [1.636, 2.388, 20.992], [3.582, 10.057, 24.291], [1.761, 7.616, 21.074], [0.083, 10.059, 24.289], [6.955, 4.025, 12.847], [3.58, 1.022, 22.9], [8.831, 5.956, 24.717], [5.326, 5.954, 24.72], [7.085, 8.8, 22.715], [0.151, 3.919, 20.568], [0.081, 6.274, 22.898], [5.278, 1.505, 19.078], [5.373, 7.855, 21.049], [1.829, 5.955, 24.713], [3.58, 6.275, 22.897], [1.827, 3.515, 24.652], [7.08, 6.276, 22.904], [3.569, 2.672, 19.208], [3.574, 3.545, 22.702], [0.078, 4.804, 24.282], [0.048, 0.281, 19.219], [0.08, 8.795, 22.712], [8.767, 10.218, 20.782], [1.863, 6.559, 19.277], [3.577, 4.805, 24.284], [5.33, 2.14, 23.191], [2.236, 5.157, 17.589], [4.274, 5.383, 18.967], [7.082, 10.058, 24.296], [5.44, 2.423, 21.012], [1.83, 2.14, 23.184], [7.054, 8.876, 20.636], [1.834, 8.766, 24.661], [8.829, 3.516, 24.656], [0.076, 3.546, 22.699], [1.969, 1.234, 19.362], [9.354, 5.368, 15.218], [0.183, 9.127, 20.592], [7.813, 8.423, 18.688], [7.079, 3.549, 22.705], [7.081, 1.026, 22.906], [8.832, 8.767, 24.669], [5.777, 10.248, 20.105], [8.881, 4.961, 20.825], [7.079, 4.806, 24.288], [9.035, 6.473, 19.351], [3.735, 9.077, 20.422], [8.856, 7.657, 21.018], [8.836, 0.709, 24.717], [6.15, 4.737, 14.632], [0.093, 5.297, 19.028], [3.268, 7.912, 18.961], [9.98, 2.672, 19.129], [5.159, 1.663, 17.075], [3.589, 8.798, 22.71], [0.189, 7.814, 19.049], [8.832, 7.394, 23.197], [8.592, 2.346, 21.079], [2.011, 4.963, 20.599], [5.463, 4.776, 16.569], [1.847, 3.778, 16.763], [1.452, 2.367, 17.608], [7.087, 5.792, 19.217], [6.045, 7.152, 17.146], [6.214, 3.532, 18.839], [5.715, 5.145, 18.19], [4.886, 6.191, 14.095], [7.76, 1.227, 18.644], [0.259, 4.215, 16.112], [1.303, 10.322, 14.482], [3.662, 0.209, 19.108], [5.399, 5.027, 21.257], [7.556, 1.894, 13.805], [9.309, 2.494, 16.911], [3.241, 3.27, 15.818], [6.808, 0.383, 12.522], [9.939, 4.587, 13.548], [8.265, 7.925, 14.156], [2.808, 9.961, 15.354], [8.998, 1.206, 19.76], [7.587, 6.334, 14.394], [7.531, 7.8, 17.099]]}, "structure_after_r2SCAN": {"cell_angstrom": [10.5, 10.5, 30.0], "elements": "O O O O O Si O Si O O O O Si O Si O Si O Si O O O O Si O Si Si Si O Si O O O Si O Si Si O Si Si O O Si O O Si O Si O O O O O O O Si Si O O O O Si O O O O O O Si O O Si O Hf O O O O Hf Hf O O Hf O O Hf O O Hf O Hf O O O O O Hf O Hf O O O O O O O Hf O O O Hf Hf Hf O O Hf O Hf Hf O O O Hf Hf Hf O O O O O O Hf Hf Hf O O Hf O O O O O O Hf O O O V O O O O V O O O O O O Ca Ca O O O V V V O V", "tags": "0001011101010110011000000001011011100000001011011100110001011111101111011222212112112211212122221211222212212112211212122211112221121112111112121111111111111111111111111", "positions_angstrom": [[1.98, 3.914, 8.04], [7.871, 2.614, 8.158], [5.545, 5.747, 6.662], [2.086, 7.091, 10.992], [4.013, 0.08, 6.082], [0.384, 1.174, 14.165], [3.446, 4.896, 10.457], [2.085, 5.482, 11.044], [9.98, 6.447, 5.28], [0.043, 3.004, 11.704], [4.756, 4.007, 8.43], [10.284, 0.667, 12.712], [0.583, 4.335, 8.77], [6.479, 9.077, 10.612], [4.772, 7.916, 13.782], [0.914, 9.46, 9.02], [7.845, 2.907, 6.543], [5.786, 2.981, 14.749], [2.04, 10.478, 9.604], [8.814, 4.104, 6.022], [8.344, 1.584, 5.708], [6.611, 7.559, 8.339], [1.002, 4.284, 5.626], [5.262, 9.753, 6.698], [1.362, 9.98, 6.506], [8.335, 0.04, 6.23], [10.143, 5.045, 6.121], [10.454, 1.435, 11.293], [5.351, 8.254, 6.074], [6.795, 4.095, 11.262], [1.195, 2.6, 13.944], [2.798, 0.661, 8.334], [9.621, 1.474, 15.111], [6.924, 9.512, 12.13], [3.956, 8.722, 14.949], [9.176, 7.733, 5.919], [5.084, 4.227, 6.86], [10.095, 8.07, 7.215], [2.203, 3.553, 6.452], [0.196, 9.522, 7.571], [6.27, 3.27, 6.292], [4.989, 9.603, 8.285], [4.664, 2.411, 15.768], [9.394, 0.018, 7.485], [9.129, 1.243, 10.355], [4.863, 4.366, 9.983], [2.123, 1.965, 6.147], [3.34, 8.103, 10.974], [8.428, 8.814, 12.526], [6.105, 5.37, 10.46], [6.756, 10.362, 6.569], [8.835, 9.25, 5.301], [4.439, 7.621, 9.888], [6.168, 8.672, 13.364], [10.26, 2.956, 8.942], [2.582, 0.539, 6.734], [6.294, 7.138, 6.792], [2.972, 9.623, 10.591], [7.734, 7.048, 6.111], [7.982, 9.054, 15.604], [8.148, 3.641, 10.517], [0.697, 3.8, 12.95], [1.897, 4.787, 12.494], [3.873, 8.068, 12.469], [1.323, 1.078, 10.531], [10.331, 5.324, 7.723], [5.5, 3.125, 10.865], [0.817, 5.087, 10.142], [8.784, 2.584, 9.479], [4.006, 1.074, 15.068], [3.7, 4.014, 6.044], [5.679, 8.497, 9.31], [9.018, 6.888, 17.124], [2.078, 7.86, 23.273], [5.576, 1.177, 24.801], [0.328, 1.49, 22.975], [5.575, 3.984, 24.739], [8.198, 4.318, 15.643], [9.079, 2.61, 23.268], [7.236, 4.515, 20.775], [2.143, 10.582, 20.863], [2.076, 1.177, 24.796], [4.056, 4.443, 20.762], [10.011, 7.655, 14.483], [5.58, 9.237, 24.747], [5.579, 7.861, 23.278], [2.682, 10.127, 16.932], [1.896, 2.846, 21.102], [3.829, 10.525, 24.372], [2.021, 8.066, 21.138], [0.33, 10.527, 24.371], [7.064, 4.209, 12.838], [3.828, 1.491, 22.981], [9.078, 6.424, 24.798], [5.573, 6.423, 24.801], [7.332, 9.269, 22.796], [0.397, 4.36, 20.652], [0.328, 6.743, 22.979], [5.468, 1.92, 19.149], [5.617, 8.321, 21.134], [2.076, 6.423, 24.794], [3.828, 6.744, 22.978], [2.074, 3.984, 24.734], [7.327, 6.745, 22.986], [3.778, 3.093, 19.286], [3.821, 4.013, 22.784], [0.325, 5.273, 24.363], [0.29, 0.661, 19.279], [0.328, 9.264, 22.793], [9.011, 10.662, 20.859], [2.092, 6.978, 19.352], [3.824, 5.274, 24.365], [5.577, 2.609, 23.272], [2.47, 5.401, 17.708], [4.552, 5.761, 18.994], [7.329, 10.527, 24.377], [5.662, 2.871, 21.094], [2.077, 2.609, 23.265], [7.292, 9.324, 20.701], [2.081, 9.235, 24.742], [9.076, 3.985, 24.737], [0.323, 4.015, 22.78], [2.177, 1.666, 19.484], [9.601, 5.634, 15.235], [0.412, 9.545, 20.666], [8.007, 8.772, 18.722], [7.326, 4.018, 22.786], [7.328, 1.494, 22.987], [9.08, 9.236, 24.75], [6.051, 10.705, 20.151], [9.127, 5.402, 20.913], [7.326, 5.274, 24.37], [9.271, 6.884, 19.431], [3.94, 9.481, 20.502], [9.093, 8.106, 21.084], [9.083, 1.178, 24.798], [6.382, 4.945, 14.676], [0.333, 5.716, 19.108], [3.531, 8.293, 19.043], [10.345, 3.054, 19.218], [5.33, 1.966, 17.152], [3.836, 9.267, 22.791], [0.428, 8.23, 19.127], [9.079, 7.863, 23.278], [8.861, 2.799, 21.134], [2.262, 5.416, 20.686], [5.665, 5.01, 16.605], [2.107, 4.071, 16.811], [1.715, 2.625, 17.601], [7.368, 6.11, 19.233], [6.353, 7.338, 17.158], [6.459, 3.887, 18.899], [5.967, 5.494, 18.194], [5.09, 6.386, 14.163], [8.102, 1.654, 18.674], [0.522, 4.531, 16.141], [1.456, 10.536, 14.61], [3.861, 0.618, 19.208], [5.647, 5.471, 21.296], [7.704, 2.023, 13.771], [9.584, 2.755, 16.958], [3.474, 3.561, 15.818], [6.956, 0.54, 12.443], [10.075, 4.76, 13.574], [8.462, 8.135, 14.127], [3.014, 10.18, 15.393], [9.28, 1.631, 19.839], [7.79, 6.56, 14.377], [7.79, 8.112, 17.122]]}, "run_times": ["melt and quench of 2 cells with the learned potential PET-MAD, 64 runs (169 atoms): 3,159 to 12,857 s each on 4 vCPUs (AMD EPYC, Intel Xeon).", "r²SCAN relaxation, 128 runs (169 atoms): 112 to 1,063 s each on 16 vCPUs (AMD EPYC, Intel Xeon).", "HSE06 single point, 4 runs (169 atoms): 953 to 1,256 s each on 16 vCPUs (AMD EPYC, Intel Xeon)."]}